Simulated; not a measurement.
{"formula": "Sc6FeCo", "space_group": "I4/mmm", "property": "orbital make-up of the electronic states", "method": {"name": "r²SCAN, with Löwdin's projections of the states", "program": "our DFT code", "known_error": "In our tests on 61 crystals, our DFT code and VASP agreed within 0.05 eV on a centre and 1 point on a share nine times in ten, but another choice of orbitals often changes a share by 10 to 60% of itself, and typically moves a centre by 0.1 eV, or by 0.3 for an early metal's d and 0.7 for a metal's p."}, "notes": ["Our DFT code projects the states on free atoms' orbitals, made orthogonal by Löwdin's method, and our own script averages over energy, so counts and shares are approximate.", "A shell's centre is the mean energy of the middle 80% of its filled states, over all its element's atoms, and its marks are the means around their 10% and 90% points. Its count includes its share of the bonds, so a formally empty shell has one too.", "Energies are from the Fermi level, and states are counted down to −12 eV, or −17 for Sc 3d. A shell may have gaps between its marks, so its centre is a mean and needn't be a level. Weight in a distant band can pull a mark far out, and the centre too.", "Densities of states are of both spins, and are converged to about 5%, except beside narrow peaks and in dips. Those at the Fermi level are averaged over about 0.1 eV, so beside a steep edge they take in its tail.", "The rest of the states lies in shells that aren't named, such as most elements' outer s, or in no orbital, as between the atoms. Most metals' empty p shells aren't projected on, so their neighbours' counts and shares take in part of that weight.", "The d shell of Sc is wide enough to take in part of the neighbours' states, so its weight in the filled states and at the Fermi level can be too high.", "The remaining notes are on the crystal's structure and ground state.", "r²SCAN puts the magnetic metals Cr, Fe and Co too low in energy beside many of their compounds, so one that has been made can seem unstable, most of all where that element is among its competing phases.", "r²SCAN can give a metal moments that are too large, or that the real one lacks, and can choose the wrong order."], "structure": {"cell": {"a": 4.57, "c": 15.751}, "sites": [["Sc", "4e", 0, 0, 0.2483], ["Sc", "8g", 0, 0.5, 0.0943], ["Fe", "2a", 0, 0, 0], ["Co", "2b", 0, 0, 0.5]], "relaxed_in": "r²SCAN", "starting_structure": "a calculated one from the Alexandria database"}, "values": {"filled_shells": {"Sc 3d": {"electrons_per_atom": 1.9, "centre_eV": -1.16, "lower_mark_eV": -2.6, "upper_mark_eV": -0.2}, "Fe 3d": {"electrons_per_atom": 7.0, "centre_eV": -1.32, "lower_mark_eV": -2.4, "upper_mark_eV": -0.3}, "Co 3d": {"electrons_per_atom": 7.9, "centre_eV": -1.95, "lower_mark_eV": -3.0, "upper_mark_eV": -1.0}}, "states_at_the_fermi_level_per_eV_per_atom": 0.63, "mean_states_per_eV_per_atom_in_ranges_from_the_fermi_level": {"−1.5 to 0 eV": 1.38, "−0.3 to 0 eV": 1.06, "0 to 0.3 eV": 0.61, "0 to 1.5 eV": 1.08}, "shares_at_the_fermi_level_percent": {"Sc 3d": 70, "Fe 3d": 5, "Co 3d": 2, "the rest": 23}, "states_at_the_fermi_level_per_eV_per_atom_of_its_element": {"Sc 3d": 0.58, "Fe 3d": 0.27, "Co 3d": 0.1}}, "ground_state": {"method": "r²SCAN", "program": "our DFT code", "energy_above_hull_meV_per_atom": 69, "magnetic_order": "ferromagnetic"}, "notes_on_the_results": {"notes": ["Within 1.5 eV of the Fermi level the density of states, per eV and atom and averaged over about 0.1 eV, is highest (2.21) at −1.45 eV. It stays above half of that from −1.73 to −0.18 eV, which reaches beyond those 1.5 eV. Within 1.5 eV of the Fermi level it is lowest (0.60) at +0.15 eV."]}, "run_times": {"this_property": ["Our DFT code, r²SCAN single point with density of states (8 atoms, 8×8×8 k-mesh, 15×15×15 k-mesh for the density of states, spin-polarised): 55 s on 16 vCPUs (AMD EPYC)."]}}